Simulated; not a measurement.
{"step": "CH3CH2C* → CH3CHC* + H*", "face": "Ir(211)", "about": "Part of a network of reactions for the thermal atomic layer deposition of Ir on itself. The slab was cut from the crystal at rev-vdW-DF2's lattice (a = 3.859 Å), and is 8.5 Å thick, with its lowest 50% of atoms held. It has (111) terraces three atoms wide, between (100) steps. In rev-vdW-DF2's tests of this slab with Cl, CO and an adatom, a finer k-mesh than the energies' moved an energy of adsorption by up to 0.008 eV (0.4%), a wider cell (where the site was the same) by 0.009 eV (0.5%), and more held layers by 0.02 eV (1.2%), where the percentages are of those energies' mean size.", "method": "Plane-wave PAW DFT in our DFT code. rev-vdW-DF2 made the structures and vibrations, from starts that learned potentials proposed, and r²SCAN+rVV10, optB88-vdW and RPBE are single points on those structures. optB88-vdW is close kin to rev-vdW-DF2, so their agreement shows little, and RPBE has no dispersion, so it binds large fragments too weakly. A star marks what is adsorbed. Each fragment is alone in its cell on a clean face, where a film that grows is crowded and rough. Energies are electronic, with no zero-point energy unless they say so. The slab is Ir72, with its lowest 36 atoms held, in a cell of 1.09 nm² by 25 Å, with a dipole correction. Its k-mesh is 2×2 shifted for structures and 3×3 shifted for energies, which are extrapolated from a Gaussian smearing of 0.2 eV. Each energy had a search for lower electronic states. rev-vdW-DF2's also tested for a magnet, and the other methods have spin only where it found one. Wavenumbers are with the slab held still, so by the reduced mass the stretch of a bond to one of its atoms is too low, by up to about half where that atom is much the lighter. Reactants and products are each at their lowest found, and apart, from runs that aren't among those timed here. Atoms count as bonded within 1.22 times the sum of their covalent radii plus 0.1 Å, and hollows of different stacking aren't told apart.", "search": "The learned potential PET-MAD began 18 scans and 40 guesses with the bonds half made, and refined the lowest, which it also tried at 24 other places. Another learned potential climbed from 32 copies of the lowest tops. DFT tried 2 of the lowest paths, and a lower one may exist. Moves between sites and conformers are taken to be faster than the step. One calculator jumped between all these structures, which is the likely cause of any warning on its trajectory's energy.", "known_errors": ["Against 15 barriers of small molecules on Ru, Rh, Ir and NiAl, derived from measurements (three are those of functionals that match molecular beams, one of them RPBE), the mean absolute error was 0.41 eV (46% of the mean size) in rev-vdW-DF2, 0.50 (55%) in r²SCAN+rVV10, 0.35 (39%) in optB88-vdW and 0.16 (18%) in RPBE. On average rev-vdW-DF2 put the 7 from the gas 0.56 eV (77%) too low, the 5 splittings on the surface 0.29 eV (31%) too low and the 3 recombinations 0.28 eV (22%) too high. In rev-vdW-DF2, 29 differences between them of over 0.2 eV (0.87 on average) were 58% off, and 86% had the right sign. So rev-vdW-DF2 missed our pass mark (0.2 eV and 25%, with differences under 50% off and 85% right in sign). RPBE met it. Trends between faces are barely tested. No measured case had a halogen, a precursor or a large ligand, or was on Mo or a silicide.", "A random 162 steps were searched again on PET-MAD alone, about three times as hard and from another seed. In rev-vdW-DF2 its top was over 0.1 eV lower (about 14% of a typical barrier) in 24, and that much higher in 11. Only 10 of the lower ones were converged saddles that lead to the products, and those were at most 0.5 eV lower.", "As a test of the program alone, VASP made r²SCAN+rVV10 single points on the same structures for 1099 steps of smaller fragments without spin. Its barriers differed from our DFT code's by a mean 0.004 eV (0.6% of their mean size), and by at most 0.03."], "outcome": "The top is a saddle that was converged on DFT's forces, with a negative curvature along its mode. DFT relaxations from its two sides gave the structures before and after it. Those could stop at 0.05 eV/Å, so either may be a shelf and no true minimum.", "top_above_the_reactants_eV": {"rev-vdW-DF2": 0.47, "r²SCAN+rVV10": 0.38, "optB88-vdW": 0.56, "RPBE": 0.58, "range": "0.20 eV, 40% of their mean size (0.18 eV without RPBE)"}, "reaction_energy_eV": {"rev-vdW-DF2": -0.26, "r²SCAN+rVV10": -0.39, "optB88-vdW": -0.18, "RPBE": -0.15, "range": "0.24 eV, 98% of their mean size (0.21 eV without RPBE)", "signs": "agree"}, "rates": {"about": "By transition-state theory, at kT/h over the highest in free energy of the top and the two sides, with no tunnelling, diffusion or count of equivalent paths. Where two fragments meet, a constant is per site, and is to be multiplied by both coverages. The adsorbate's atoms vibrate harmonically on a rigid slab, with imaginary modes and those under 50 cm⁻¹ raised to that, which understates the entropy of what is loosely bound.", "°C": [200, 300, 400], "forward": {"rev-vdW-DF2_zero_point_change_to_the_top_eV": -0.13, "rev-vdW-DF2_prefactor_over_the_top_at_300_°C_per_s": "2.6e+12", "log10_rate_constant_per_s": {"rev-vdW-DF2": [8.8, 9.5, 9.9], "r²SCAN+rVV10": [9.7, 10.2, 10.6], "optB88-vdW": [7.8, 8.7, 9.3], "RPBE": [7.6, 8.5, 9.1], "range": [2.1, 1.7, 1.5], "range_without_RPBE": [1.9, 1.5, 1.3]}}, "backward": {"rev-vdW-DF2_zero_point_change_to_the_top_eV": 0.01, "rev-vdW-DF2_prefactor_over_the_top_at_300_°C_per_s": "7.6e+12", "log10_rate_constant_per_s": {"rev-vdW-DF2": [5.0, 6.4, 7.4], "r²SCAN+rVV10": [4.5, 6.0, 7.1], "optB88-vdW": [4.8, 6.3, 7.3], "RPBE": [5.0, 6.4, 7.4], "range": [0.5, 0.4, 0.3], "range_without_RPBE": [0.5, 0.4, 0.3]}}}, "in_rev-vdW-DF2": {"apart": {"CH3CH2C*": "C to 3 Ir", "CH3CHC*": "C to 3 Ir; C to 1 Ir", "H*": "H to 2 Ir"}, "along_the_path": {"before": {"eV_against_the_top_on_the_structures_mesh": -0.49, "parting_C2–H3_Å": 1.1, "bonded": "C to 3 Ir"}, "top": {"eV_against_the_top_on_the_structures_mesh": 0.0, "parting_C2–H3_Å": 1.48, "bonded": "C to 3 Ir; C to 1 Ir; H to 1 Ir"}, "after": {"eV_against_the_top_on_the_structures_mesh": -0.67, "parting_C2–H3_Å": 2.73, "bonded": "C to 3 Ir; C to 1 Ir; H to 2 Ir"}}, "at_the_top": {"bonds_to_the_slab_Å": {"C1–Ir(s)": [1.99, 2.02, 2.07], "C2–Ir(s)": [2.33], "H3–Ir(s)": [1.7]}, "own_bonds_Å": {"C1–C2": 1.45, "C2–H4": 1.1, "C2–C5": 1.51, "C5–H6": 1.1, "C5–H7": 1.1, "C5–H8": 1.1}, "bader_charge_e": -0.25, "bader_charges_e": {"C1": -0.41, "C2": -0.01, "H3": -0.01, "H4": 0.07, "C5": 0.04, "H6": 0.03, "H7": 0.03, "H8": 0.02}, "work_function_eV": {"clean": 5.53, "with_it": 4.78}, "d_band_centre_of_the_bonded_atoms_when_clean_eV": -2.03, "largest_move_of_a_slab_atom_Å": 0.15, "wavenumbers_cm-1": "693i 96 134 186 282 303 437 506 569 614 911 999 1052 1093 1194 1302 1355 1421 1425 1858 2937 2983 3003 3022", "structure_Å": "C1 0.00 0.00 0.97; C2 -0.47 0.70 2.15; H3 -0.59 2.12 1.76; H4 0.32 0.95 2.86; C5 -1.80 0.35 2.79; H6 -2.55 0.08 2.03; H7 -1.65 -0.52 3.45; H8 -2.19 1.18 3.39; Ir(s) -0.81 -0.90 -0.64; Ir(s) 1.76 -0.05 0.06; Ir(s) -0.49 1.81 0.09"}}, "run_times": ["a search for a fragment's poses with the learned potential PET-MAD (80 atoms): 392 s on 16 vCPUs (Intel Xeon).", "a search for a step's saddles with the learned potential PET-MAD (80 atoms): 1,345 s on 16 vCPUs (Intel Xeon).", "rev-vdW-DF2 search for a saddle and its ends in our DFT code, with the learned potential PET-MAD choosing the steps (80 atoms): 2,515 s on 16 vCPUs (Intel Xeon).", "rev-vdW-DF2 relaxation of a slab in our DFT code (72 atoms): 37 s on 16 vCPUs (AMD EPYC).", "rev-vdW-DF2 single point on a slab in our DFT code, with a search for lower electronic states, 3 runs (72 to 80 atoms): 23 to 1,251 s each on 16 vCPUs (AMD EPYC, Intel Xeon).", "r²SCAN+rVV10 single point on a slab in our DFT code, with a search for lower electronic states, 2 runs (72 to 80 atoms): 120 to 468 s each on 16 vCPUs (AMD EPYC, Intel Xeon).", "optB88-vdW single point on a slab in our DFT code, with a search for lower electronic states, 2 runs (72 to 80 atoms): 48 to 55 s each on 16 vCPUs (AMD EPYC).", "RPBE single point on a slab in our DFT code, with a search for lower electronic states, 2 runs (72 to 80 atoms): 37 to 167 s each on 16 vCPUs (AMD EPYC, Intel Xeon).", "searches for saddles and their ends with a learned potential, and not DFT (80 atoms): 19 s on one shared H100.", "rev-vdW-DF2 force constants of an adsorbate by finite differences in our DFT code, 2 runs (80 atoms): 726 to 861 s each on 16 vCPUs (AMD EPYC, Intel Xeon)."]}